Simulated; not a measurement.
{"formula": "Cs2B2S3O13", "space_group": "P2_1/c", "property": "Bader charges", "method": {"name": "r²SCAN, with Bader's analysis of the density", "program": "our DFT code", "known_error": "In our tests on over 100 crystals, our DFT code's and VASP's mean charges of an element differed by 0.01 e in the median, and by about 0.3 e at most, in perchlorates, where our DFT code's match a calculation with all the electrons."}, "notes": ["Sites are numbered by element in the order of the structure's list, and are given only where an element's atoms differ by 0.05 e or more.", "A Bader charge is not an oxidation state: in a salt it's usually smaller, and in an alloy it also counts how the atoms share the space.", "Our own script averages the atoms' charges, and gives any maximum of the density on a bond between two like atoms of a non-metal or metalloid to those atoms.", "The remaining notes are on the crystal's structure and ground state.", "The gap in r²SCAN is typically 20 to 30% too narrow, by our tests."], "structure": {"cell": {"a": 14.856, "b": 6.732, "c": 12.498, "beta": 104.34}, "sites": [["Cs", "4e", 0.0082, 0.2263, 0.1377], ["Cs", "4e", 0.3823, 0.1711, 0.2359], ["B", "4e", 0.2518, 0.6368, 0.9806], ["B", "4e", 0.2577, 0.5474, 0.3761], ["S", "4e", 0.1786, 0.2416, 0.4537], ["S", "4e", 0.1927, 0.6842, 0.1664], ["S", "4e", 0.4142, 0.7453, 0.458], ["O", "4e", 0.0912, 0.1889, 0.8859], ["O", "4e", 0.1001, 0.6584, 0.0973], ["O", "4e", 0.1855, 0.0222, 0.4248], ["O", "4e", 0.1923, 0.2314, 0.0705], ["O", "4e", 0.206, 0.5236, 0.2567], ["O", "4e", 0.2171, 0.6792, 0.4365], ["O", "4e", 0.2155, 0.6241, 0.7154], ["O", "4e", 0.2605, 0.164, 0.917], ["O", "4e", 0.2654, 0.6229, 0.1036], ["O", "4e", 0.344, 0.5865, 0.9613], ["O", "4e", 0.3556, 0.5939, 0.3761], ["O", "4e", 0.4457, 0.6571, 0.5654], ["O", "4e", 0.4823, 0.6755, 0.9063]], "relaxed_in": "r²SCAN", "starting_structure": "a calculated one from the Materials Project"}, "values": {"mean_charges_e": {"Cs": 0.94, "B": 2.45, "S": 4.05, "O": -1.46}, "charges_of_unlike_sites_e": {"O1": -1.42, "O2": -1.42, "O3": -1.48, "O4": -1.41, "O5": -1.48, "O6": -1.64, "O7": -1.4, "O8": -1.47, "O9": -1.47, "O10": -1.47, "O11": -1.48, "O12": -1.4, "O13": -1.41}, "mean_basin_volumes_Å3": {"Cs": 38.1, "B": 1.2, "S": 3.6, "O": 16.0}}, "ground_state": {"method": "r²SCAN", "program": "our DFT code", "energy_above_hull_meV_per_atom": 0, "magnetic_order": "none"}, "run_times": {"this_property": ["Our DFT code, r²SCAN single point with Bader charges (80 atoms, 36 k-points): 77 s on 16 vCPUs (AMD EPYC)."]}}